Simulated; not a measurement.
{"formula": "GdVO4", "space_group": "I4_1/amd", "property": "relaxed structure and ground state", "method": {"name": "optB88-vdW", "program": "VASP 6.6.1", "in_general": "The crystal is relaxed with density functional theory in VASP, a plane-wave PAW code, using optB88-vdW, a nonlocal van der Waals functional, with spin. DFT starts from a learned potential's guess (PET-MAD or PET-OMat) where that lies near the starting structure, and from the starting structure too where the guess goes far. A few collinear magnetic orders are tried wherever a moment survives, and the relaxation keeps the starting symmetry unless such an order lowers it. All this is at 0 K, for perfectly ordered crystals, without zero-point energy, spin–orbit coupling or a Hubbard U. VASP gives the energies, forces and stresses, and our own optimiser moves the atoms and the cell, with the stress corrected for the finite cutoff."}, "values": {"volume_Å3_per_atom": 13.89, "density_g_per_cm3": 5.42, "formation_energy_eV_per_atom": -3.266, "band_gap_eV": 2.92, "least_direct_gap_eV": 2.92, "magnetic_order": "antiferromagnetic", "net_spin_moment_μB_per_formula_unit": 0.0, "largest_atomic_spin_moment_μB": 6.82}, "structure": {"origin_choice": 2, "cell": {"a": 7.234, "c": 6.371}, "sites": [["Gd", "4a", 0, 0.75, 0.125], ["V", "4b", 0, 0.25, 0.375], ["O", "16h", 0, 0.0667, 0.203]], "relaxed_in": "optB88-vdW", "starting_structure": "a measured one from the Crystallography Open Database", "before_relaxation": {"space_group": "I4_1/amd", "origin_choice": 2, "cell": {"a": 7.19, "c": 6.33}, "sites": [["Gd", "4a", 0, 0.75, 0.125], ["V", "4b", 0, 0.25, 0.375], ["O", "16h", 0, 0.06, 0.225]]}}, "measured": ["Measured at an unlisted temperature: a = 7.190 Å and c = 6.330 Å (Milligan and Vernon, Journal of Physical Chemistry 56, 145, 1952; COD 1527824). The relaxed volume is 1.9% larger. In the measured cell, the relaxed fractional coordinates put every atom within 0.15 Å of its measured place."], "notes_on_the_results": {"notes": ["Relaxed GdVO₄: space group I4_1/amd, 12 atoms in the primitive cell, 13.89 Å³ per atom, 5.42 g/cm³", "Neighbours: Gd has 8 O (4 at 2.34 and 4 at 2.47 Å) [distorted GdO₈ triangular dodecahedron]. V has 4 O at 1.72 Å [VO₄ tetrahedron, angles 101 to 114°]. O has 1 V at 1.72 Å and 2 Gd at 2.34 and 2.47 Å. The shortest Gd–V distance is 3.19 Å, Gd–Gd 3.95 Å and V–V 3.95 Å.", "DFT ends in this structure both from the starting structure and from a learned potential's guess.", "Formation energy: −3.266 eV per atom, from hcp Gd (space group P6_3/mmc, antiferromagnetic in optB88-vdW, unlike the real metal), bcc V (space group Im-3m) and O₂ molecules.", "Magnetism: antiferromagnetic, with no net moment. Spins are opposed in all of the Gd–Gd pairs at 3.95 Å. The spins form alternating (110) layers, 2.6 Å apart. The moments within atomic spheres, whose radii are about 0.4 of each atom's shortest bond and so grow with it, are Gd ±6.82 μB.", "This is the lowest state found from six collinear starts. On the structure relaxed from parallel spins, rougher runs with fewer k-points give the states these energies in meV per Gd, by the share of Gd–Gd pairs that are opposed: half at 3.95 Å, half at 5.99 Å and all at 6.03 Å, −3.3; half at 3.95 Å, half at 5.99 Å and half at 6.03 Å, −3.0; 3/4 at 3.95 Å, 1/4 at 5.99 Å and half at 6.03 Å, −2.5; this order (all at 3.95 Å, all at 5.99 Å and none at 6.03 Å), −2.0; parallel, 0. With the full k-points, and relaxed only where that promised a gain, this state lies 2.0 meV per Gd below parallel spins. Relaxing this order promised next to no gain, so its structure is the one to which the parallel start relaxed. The order that is lowest in the list ends 1.2 meV per Gd above this one. The list leaves out further states, from −1.6 up.", "Band gap (optB88-vdW): 2.92 eV, direct, at Γ."]}, "run_times": {"this_calculation": ["VASP, optB88-vdW single point, 8 runs (12 atoms, spin-polarised): from 58 s (3×3×3 k-mesh, light settings) to 3.8 min (108 k-points) on 16 vCPUs, summing to 15 min.", "VASP, optB88-vdW single point, 6 runs (24 atoms, spin-polarised): from 2.2 min (16 k-points, light settings) to 17 min (54 k-points) on 32 vCPUs, summing to 33 min.", "The learned potential PET-OMat, finite-difference Hessian to precondition DFT's relaxation, 2 runs (12 atoms): 8 s each on 4 vCPUs (AMD EPYC).", "VASP, optB88-vdW relaxation, 2 runs (12 atoms, 3×3×3 k-mesh, spin-polarised): 3.1 min (3 steps) and 4.3 min (5 steps) on 16 vCPUs (AMD EPYC).", "VASP, optB88-vdW single point with band energies (12 atoms, 108 k-points, bands at 64 k-points, spin-polarised): 6.5 min on 16 vCPUs (AMD EPYC).", "Together these used 26 vCPU-hours."]}}